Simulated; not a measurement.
{"formula": "Sc2ZrO", "space_group": "Cmmm", "property": "plasma frequency and Fermi velocity", "method": {"name": "r²SCAN", "program": "The DFT code and BoltzTraP2 26.3.1", "known_error": "In our tests on 28 metals, its plasma frequencies missed the measured ones by 13% in the median and were mostly too high, most of all in the magnets Fe and FeSn, at 1.7 and 2.6 times the measured."}, "notes": ["BoltzTraP2 interpolated the bands from 620 irreducible k-points. The sums over the Fermi surface are at 300 K, without spin–orbit coupling. The plasma frequency is Drude's, unscreened. All electrons are taken to have one mean free path λ, which isn't calculated. Correlations that make electrons heavier are left out."], "values": {"plasma_frequency_eV": 2.51, "rms_fermi_velocity_1e5_m_per_s": 2.34, "resistivity_times_mean_free_path_1e-16_ohm_m2": 19.5, "lowest_plasma_frequency_eV": 1.67, "highest_plasma_frequency_eV": 3.09, "resistivity_times_mean_free_path_along_best_axis_1e-16_ohm_m2": 13.0, "resistivity_times_mean_free_path_along_worst_axis_1e-16_ohm_m2": 40.8}, "structure": {"cell": {"a": 5.199, "b": 8.727, "c": 6.297}, "sites": [["Sc", "8n", 0, 0.332, 0.2467], ["Zr", "2a", 0, 0, 0], ["Zr", "2d", 0, 0, 0.5], ["O", "4e", 0.25, 0.25, 0]], "relaxed_in": "r²SCAN", "starting_structure": "a calculated one from the Alexandria database"}, "ground_state": {"method": "r²SCAN", "program": "dft", "energy_above_hull_meV_per_atom": 89, "magnetic_order": "none"}, "notes_on_the_results": {"notes": ["The plasma frequency is 3.09 eV along c, 2.54 along a and 1.67 along b, with a root mean square of 2.51. On their own k-mesh, these sums have 0.78 states per eV and atom at the Fermi level.", "The resistivity times λ is 13.0 × 10⁻¹⁶ Ω m² along c, 19.1 along a and 40.8 along b, with a harmonic mean of 19.5.", "The remaining notes are on the crystal's structure and ground state.", "Another structure of this formula, one from Alexandria in space group P6_3/mmc, lies 56 meV per atom below the crystal."]}, "run_times": {"this_property": ["r²SCAN single point with band energies (8 atoms, 360 k-points, bands at 111 k-points): 25 s on 4 vCPUs (AMD EPYC).", "r²SCAN single point with band energies, 4 runs (8 atoms, 360 k-points): from 9 s (bands at 246 k-points) to 15 s (bands at 320 k-points) on 16 vCPUs (AMD EPYC), summing to 45 s.", "BoltzTraP2, band interpolation and Boltzmann transport, 3 runs (8 atoms): from 3 s (5 bands, 111 irreducible k-points) to 5 s (6 bands, 246 irreducible k-points) on 4 vCPUs (AMD EPYC), summing to 12 s.", "Together these used 14 vCPU-minutes."]}}